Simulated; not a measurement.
{"material": "amorphous SiO₂/largely crystalline HfO₂ with an oxide layer of 75% Lu and 25% Ti", "family": "dipole layers between amorphous silica and largely crystalline hafnia", "design": {"dopant": "Lu", "codopant": "Ti", "share": 25}, "added_cations_1e14_per_cm2": {"Lu": 5.44, "Ti": 1.81}, "method": "Learned potentials made this structure. NEP89 quenched the two films, and PET-MAD relaxed them, and then, with every mass set to 25 u, melted the middle of the stack at 5000 K, held it at 3200 K for 4.5 ps, cooled it to 1400 K in 9 ps and then to 100 K, and relaxed it. r²SCAN at 500 eV (PAW, Γ point, dipole correction) then relaxed it for up to 12 steps, towards 0.12 eV/Å. Atoms tagged 0 stayed where the potentials put them, and those tagged 2 moved as one body. The undoped stacks' and crystalline oxides' values were calculated beforehand in the DFT code, with the same PAW files. A threshold shift is the vacuum step of a blank, which is the same stack with a layer of HfO₂, less this stack's.", "check_against_measurements": "This method missed its check: for six elements, differences between mean shifts were 0.32 V off, where 0.25 was allowed and predicting no change gives 0.44. That supports a large change's direction, and not its size. The other quantities are unchecked. No measured shift was compared for Lu. Measured with Ti alone, in other stacks: about +0.25 V for 1 nm of its oxide (Maeng et al., Applied Physics Letters 96, 082905, 2010).", "limits": "There is no silicon channel, gate metal or fixed charge, and the layer was put at the interface by hand. The potentials have no explicit long-range electrostatics. PET-MAD's energies favour large dipoles more than r²SCAN's do, so it probably exaggerates differences between layers. The slab's free faces can set its gap. The melt's height is fixed by an assumed volume for each oxide, which the added thickness mostly repeats.", "note": "This is one small glass. Its step scatters from glass to glass by 0.6 to 1.2 V, depending on the layer, so only the mean of many is a prediction. A state's shares are as the DFT code divides it among the atoms, and another division would give other shares.", "zero_of_the_shifts": "The blank only adds HfO₂ to HfO₂, which should shift nothing, yet its vacuum step lies 0.26 ± 0.05 V from that of the stack with no layer, for an unknown cause. So the zero of these shifts is unsure by about that much, and those from the blank were mostly more negative than the measured ones. This layer's mean shift is negative from the blank and positive from the stack with no layer, so the calculation doesn't show which way it moves a threshold.", "threshold_shift_of_all_cells_V": {"mean": -0.221, "standard_error": 0.071, "cells": 128, "mean_from_the_stack_with_no_layer": 0.044}, "r2SCAN": {"vacuum_step_hafnia_less_silica_eV": -1.504, "slab_gap_eV": 3.363, "highest_filled_state_shares": {"O": 0.88, "Si": 0.01, "Hf": 0.01, "Lu": 0.09, "Ti": 0.0}, "lowest_empty_state_shares": {"O": 0.2, "Si": 0.0, "Hf": 0.04, "Lu": 0.01, "Ti": 0.75}, "threshold_shift_V": -0.402, "largest_force_left_eV_per_angstrom": 0.094, "dopants": {"Lu": {"effective_coordination_number": 5.17, "oxygen_bond_angstrom": 2.201, "share_of_its_oxygens_on_Si": 0.58, "share_of_its_oxygens_on_Hf": 0.5}, "Ti": {"effective_coordination_number": 4.53, "oxygen_bond_angstrom": 1.887, "share_of_its_oxygens_on_Si": 0.3, "share_of_its_oxygens_on_Hf": 0.6}}, "Si_O_Si_bridges": 38, "oxygens_on_one_Si": 20, "O_O_bonds": 0}, "structure_from_the_learned_potentials": {"cell_angstrom": [10.5, 10.5, 29.0], "elements": "O O O O O Si O Si O O O O Si O Si O Si O Si O O O O Si O Si Si Si O Si O O O Si O Si Si O Si Si O O Si O O Si O Si O O O O O O O Si Si O O O O Si O O O O O O Si O O Si O Hf O O O O Hf Hf O O Hf O O Hf O O Hf O Hf O O O O O Hf O Hf O O O O O O O Hf O O O Hf Hf Hf O O Hf O Hf Hf O O O Hf Hf Hf O O O O O O Hf Hf Hf O O Hf O O O O O O Hf Lu O O O Lu O Lu Ti Lu O O O O O O Ti O Lu Lu O O", "tags": "000101110101011001100000000101101110000000101101110011000101111110111101122221211211221121212222121122221221211221121212221111222112111211111212111111111111111111111", "positions_angstrom": [[1.98, 3.914, 7.968], [7.871, 2.614, 8.086], [5.545, 5.747, 6.59], [4.933, 7.864, 10.28], [4.013, 0.08, 6.01], [4.416, 1.253, 11.304], [3.905, 5.413, 10.579], [0.454, 0.823, 12.053], [9.98, 6.447, 5.208], [8.054, 3.777, 13.141], [4.756, 4.007, 8.358], [5.96, 0.807, 11.174], [0.583, 4.335, 8.698], [7.058, 9.45, 9.763], [4.373, 6.786, 11.375], [0.914, 9.46, 8.948], [7.845, 2.907, 6.471], [0.277, 9.964, 12.877], [2.028, 0.119, 9.592], [8.814, 4.104, 5.95], [8.344, 1.584, 5.636], [6.611, 7.559, 8.267], [1.002, 4.284, 5.555], [5.262, 9.753, 6.626], [1.362, 9.98, 6.434], [8.335, 0.04, 6.158], [10.143, 5.045, 6.049], [9.238, 3.252, 12.218], [5.351, 8.254, 6.003], [8.549, 5.984, 14.972], [8.112, 9.745, 12.038], [2.798, 0.661, 8.262], [0.074, 4.204, 12.278], [7.412, 0.057, 10.869], [7.115, 5.225, 15.142], [9.176, 7.733, 5.847], [5.084, 4.227, 6.788], [10.095, 8.07, 7.144], [2.203, 3.553, 6.38], [0.196, 9.522, 7.499], [6.27, 3.27, 6.22], [4.989, 9.603, 8.213], [4.949, 1.544, 14.481], [9.394, 0.018, 7.413], [8.436, 1.078, 10.084], [4.769, 4.136, 9.984], [2.123, 1.965, 6.075], [0.09, 5.658, 11.433], [9.657, 9.515, 15.727], [6.25, 4.367, 10.472], [6.756, 10.362, 6.497], [8.835, 9.25, 5.229], [9.114, 6.325, 11.153], [5.578, 9.736, 19.155], [10.26, 2.956, 8.871], [2.582, 0.539, 6.662], [6.294, 7.138, 6.72], [0.916, 0.899, 10.516], [7.734, 7.048, 6.039], [1.073, 7.968, 14.917], [8.666, 3.52, 10.695], [0.605, 8.803, 16.198], [8.262, 6.907, 13.661], [5.579, 6.459, 12.463], [3.323, 0.171, 10.667], [10.331, 5.324, 7.651], [4.113, 2.743, 10.675], [0.82, 5.186, 10.05], [8.78, 2.502, 9.41], [4.291, 3.116, 14.792], [3.7, 4.014, 5.972], [5.839, 8.618, 9.195], [3.342, 2.407, 17.783], [1.811, 7.262, 22.264], [5.308, 0.579, 23.792], [0.06, 0.892, 21.965], [5.307, 3.386, 23.729], [1.878, 4.741, 20.048], [8.812, 2.012, 22.259], [7.985, 8.6, 16.579], [5.264, 2.328, 19.935], [1.808, 0.579, 23.787], [3.516, 3.333, 19.715], [0.514, 2.593, 17.949], [5.312, 8.639, 23.738], [5.312, 7.263, 22.268], [9.788, 4.974, 14.947], [4.892, 5.488, 16.398], [3.562, 9.928, 23.363], [1.73, 7.656, 20.028], [0.062, 9.93, 23.361], [3.605, 7.353, 18.178], [3.56, 0.893, 21.972], [8.811, 5.827, 23.789], [5.306, 5.825, 23.791], [7.065, 8.671, 21.786], [3.394, 4.053, 16.482], [0.06, 6.145, 21.969], [7.204, 3.223, 18.93], [1.758, 5.152, 16.685], [1.809, 5.826, 23.785], [3.56, 6.146, 21.969], [1.807, 3.386, 23.724], [7.06, 6.147, 21.976], [0.336, 10.434, 19.345], [3.554, 3.416, 21.774], [0.058, 4.675, 23.354], [3.174, 10.35, 18.739], [0.06, 8.666, 21.783], [6.624, 7.42, 17.869], [0.147, 3.581, 19.691], [3.556, 4.676, 23.355], [5.309, 2.011, 22.262], [8.808, 7.447, 20.198], [8.492, 3.849, 17.461], [7.062, 9.929, 23.367], [10.478, 5.185, 18.482], [1.809, 2.011, 22.256], [1.871, 6.1, 18.534], [1.814, 8.637, 23.733], [8.809, 3.388, 23.728], [0.055, 3.417, 21.771], [3.789, 8.689, 19.636], [7.033, 8.398, 19.626], [10.346, 8.584, 19.52], [8.841, 2.623, 20.032], [7.058, 3.42, 21.776], [7.061, 0.897, 21.978], [8.812, 8.638, 23.741], [0.622, 8.002, 17.647], [9.538, 2.338, 15.545], [7.059, 4.677, 23.36], [10.366, 4.013, 16.583], [1.576, 0.901, 18.246], [2.519, 5.101, 13.72], [8.815, 0.58, 23.789], [2.589, 3.19, 13.617], [6.192, 4.912, 19.006], [5.302, 7.332, 20.157], [8.853, 6.921, 16.257], [6.475, 2.21, 17.368], [3.569, 8.67, 21.782], [1.489, 1.623, 13.024], [8.812, 7.265, 22.269], [0.298, 0.907, 14.859], [9.616, 1.702, 12.429], [4.391, 0.627, 15.656], [1.72, 2.913, 15.364], [9.47, 8.228, 12.536], [1.846, 2.159, 20.086], [7.537, 3.084, 15.48], [5.253, 6.157, 18.09], [5.657, 6.89, 14.67], [3.66, 4.873, 18.423], [6.507, 1.649, 14.358], [3.174, 7.481, 12.164], [1.351, 10.311, 16.46], [3.652, 7.331, 14.781], [6.501, 8.651, 15.398], [2.311, 6.979, 13.748], [8.48, 9.283, 18.476], [7.338, 5.368, 11.875], [4.932, 0.802, 17.706], [4.15, 1.483, 12.954], [0.705, 6.817, 12.364]]}, "structure_after_r2SCAN": {"cell_angstrom": [10.5, 10.5, 29.0], "elements": "O O O O O Si O Si O O O O Si O Si O Si O Si O O O O Si O Si Si Si O Si O O O Si O Si Si O Si Si O O Si O O Si O Si O O O O O O O Si Si O O O O Si O O O O O O Si O O Si O Hf O O O O Hf Hf O O Hf O O Hf O O Hf O Hf O O O O O Hf O Hf O O O O O O O Hf O O O Hf Hf Hf O O Hf O Hf Hf O O O Hf Hf Hf O O O O O O Hf Hf Hf O O Hf O O O O O O Hf Lu O O O Lu O Lu Ti Lu O O O O O O Ti O Lu Lu O O", "tags": "000101110101011001100000000101101110000000101101110011000101111110111101122221211211221121212222121122221221211221121212221111222112111211111212111111111111111111111", "positions_angstrom": [[1.98, 3.914, 7.968], [7.871, 2.614, 8.086], [5.545, 5.747, 6.59], [4.782, 7.798, 10.13], [4.013, 0.08, 6.01], [4.386, 1.234, 11.294], [3.791, 5.345, 10.567], [0.487, 0.983, 11.886], [9.98, 6.447, 5.208], [7.972, 3.86, 13.064], [4.756, 4.007, 8.358], [5.934, 0.81, 11.162], [0.583, 4.335, 8.698], [6.987, 9.355, 9.91], [4.254, 6.767, 11.264], [0.914, 9.46, 8.948], [7.845, 2.907, 6.471], [0.402, 10.141, 12.73], [2.014, 0.124, 9.564], [8.814, 4.104, 5.95], [8.344, 1.584, 5.636], [6.611, 7.559, 8.267], [1.002, 4.284, 5.555], [5.262, 9.753, 6.626], [1.362, 9.98, 6.434], [8.335, 0.04, 6.158], [10.143, 5.045, 6.049], [9.181, 3.344, 12.17], [5.351, 8.254, 6.003], [8.343, 6.25, 14.828], [8.179, 9.864, 12.08], [2.798, 0.661, 8.262], [0.004, 4.307, 12.248], [7.396, 0.061, 10.893], [6.937, 5.452, 14.958], [9.176, 7.733, 5.847], [5.084, 4.227, 6.788], [10.095, 8.07, 7.144], [2.203, 3.553, 6.38], [0.196, 9.522, 7.499], [6.27, 3.27, 6.22], [4.989, 9.603, 8.213], [4.916, 1.589, 14.438], [9.394, 0.018, 7.413], [8.397, 1.066, 10.052], [4.734, 4.118, 9.978], [2.123, 1.965, 6.075], [0.035, 5.728, 11.358], [9.505, 9.784, 15.421], [6.19, 4.416, 10.502], [6.756, 10.362, 6.497], [8.835, 9.25, 5.229], [9.093, 6.398, 11.047], [5.416, 10.014, 19.013], [10.26, 2.956, 8.871], [2.582, 0.539, 6.662], [6.294, 7.138, 6.72], [0.881, 1.013, 10.34], [7.734, 7.048, 6.039], [0.796, 8.134, 14.639], [8.624, 3.538, 10.644], [0.429, 9.052, 15.915], [8.095, 7.1, 13.471], [5.461, 6.528, 12.351], [3.271, 0.162, 10.674], [10.331, 5.324, 7.651], [4.085, 2.731, 10.674], [0.831, 5.204, 10.034], [8.778, 2.494, 9.396], [4.303, 3.192, 14.675], [3.7, 4.014, 5.972], [5.801, 8.594, 9.189], [3.176, 2.701, 17.524], [1.652, 7.529, 21.975], [5.149, 0.846, 23.503], [-0.099, 1.159, 21.676], [5.148, 3.653, 23.441], [1.727, 5.007, 19.774], [8.652, 2.279, 21.97], [7.785, 8.962, 16.273], [5.094, 2.6, 19.661], [1.649, 0.846, 23.498], [3.337, 3.628, 19.421], [0.381, 2.856, 17.685], [5.153, 8.906, 23.449], [5.152, 7.53, 21.979], [9.625, 5.3, 14.777], [4.704, 5.814, 16.122], [3.402, 10.195, 23.074], [1.564, 7.925, 19.75], [-0.097, 10.197, 23.072], [3.425, 7.645, 17.898], [3.401, 1.16, 21.683], [8.652, 6.094, 23.5], [5.147, 6.092, 23.502], [6.905, 8.938, 21.498], [3.26, 4.364, 16.165], [-0.099, 6.412, 21.681], [7.079, 3.524, 18.69], [1.584, 5.398, 16.425], [1.65, 6.093, 23.496], [3.401, 6.413, 21.68], [1.648, 3.653, 23.435], [6.901, 6.414, 21.687], [0.175, 10.706, 19.016], [3.395, 3.683, 21.485], [-0.101, 4.942, 23.065], [3.007, 10.64, 18.562], [-0.099, 8.933, 21.494], [6.394, 7.767, 17.544], [-0.005, 3.834, 19.417], [3.397, 4.943, 23.067], [5.15, 2.279, 21.974], [8.644, 7.724, 19.91], [8.36, 4.136, 17.235], [6.903, 10.196, 23.079], [10.317, 5.459, 18.24], [1.65, 2.278, 21.967], [1.706, 6.368, 18.26], [1.654, 8.904, 23.444], [8.65, 3.655, 23.439], [-0.104, 3.684, 21.482], [3.612, 8.948, 19.37], [6.874, 8.652, 19.332], [10.181, 8.869, 19.225], [8.701, 2.868, 19.77], [6.899, 3.687, 21.488], [6.901, 1.164, 21.689], [8.653, 8.905, 23.452], [0.452, 8.254, 17.363], [9.436, 2.615, 15.327], [6.899, 4.944, 23.072], [10.222, 4.291, 16.354], [1.446, 1.165, 17.941], [2.71, 5.24, 13.883], [8.656, 0.847, 23.5], [2.677, 3.325, 13.416], [6.051, 5.21, 18.706], [5.136, 7.571, 19.86], [8.621, 7.248, 16.068], [6.38, 2.462, 17.176], [3.41, 8.937, 21.493], [1.541, 1.875, 12.726], [8.652, 7.532, 21.98], [0.226, 1.232, 14.604], [9.633, 1.805, 12.396], [4.334, 0.737, 15.643], [1.67, 3.046, 15.086], [9.59, 8.388, 12.644], [1.687, 2.427, 19.81], [7.413, 3.296, 15.274], [5.08, 6.46, 17.836], [5.463, 7.148, 14.47], [3.502, 5.168, 18.133], [6.477, 1.69, 14.296], [3.06, 7.473, 12.044], [1.217, 10.524, 16.189], [3.467, 7.77, 14.648], [6.373, 8.922, 15.029], [2.225, 7.102, 13.67], [8.297, 9.58, 18.204], [7.305, 5.526, 11.827], [4.813, 1.134, 17.671], [4.119, 1.466, 12.932], [0.669, 6.852, 12.311]]}, "run_times": ["melt and quench of 2 cells with the learned potential PET-MAD, 64 runs (165 atoms): 2,186 to 5,502 s each on 4 vCPUs (AMD EPYC, Intel Xeon).", "r²SCAN relaxation, 128 runs (165 atoms): 105 to 862 s each on 16 vCPUs (AMD EPYC, Intel Xeon).", "HSE06 single point, 4 runs (165 atoms): 472 to 562 s each on 16 vCPUs (AMD EPYC)."]}